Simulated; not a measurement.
{"formula": "Mn5Al", "space_group": "C2/m", "property": "altermagnetism and spin splitting", "method": {"name": "r²SCAN", "program": "dft", "known_error": "Its classing of a given order agreed with a second analysis for all 137 antiferromagnets in our tests, so it is as sure as the calculated order and structure."}, "notes": ["These values belong to the calculated collinear order, which may well not be the real one, and another order would have others.", "The remaining notes are on the crystal's structure and ground state.", "r²SCAN can give a metal moments that are too large, or that the real one lacks, and can choose the wrong order.", "r²SCAN's large moments on Mn made several metals' volumes over 5% too large in our tests."], "caution": "The crystal's structure or ground state is in some doubt; see the notes after the results.", "values": {"is_altermagnet": false, "largest_spin_moment_within_a_sphere_μB": 3.72}, "structure": {"cell": {"a": 9.198, "b": 4.334, "c": 5.321, "beta": 125.44}, "sites": [["Mn", "2a", 0, 0, 0], ["Mn", "4i", 0.3364, 0, 0.622], ["Mn", "4i", 0.3296, 0, 0.1172], ["Al", "2c", 0, 0, 0.5]], "relaxed_in": "r²SCAN", "starting_structure": "a calculated one from the Alexandria database"}, "ground_state": {"method": "r²SCAN", "program": "dft", "energy_above_hull_meV_per_atom": 8, "magnetic_order": "antiferromagnetic"}, "notes_on_the_results": {"notes": ["In the calculated order, spins are opposed in all of the Mn3–Mn3 pairs at 2.51 Å and in all of the Mn2–Mn3 pairs at 2.53 Å. An element's sites are numbered as they come in the structure. The real crystal's pattern can be another.", "It isn't an altermagnet, since a translation takes one spin's atoms to the other's, which makes the two spins' bands the same at every k-point. None of the orders that were searched is one.", "The remaining notes are on the crystal's structure and ground state.", "The crystal's relaxation moved far from the starting structure."]}}